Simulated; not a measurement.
{"formula": "RbAgHfS3", "space_group": "P2_1/m", "property": "refractive index and optical absorption", "method": {"name": "r²SCAN by independent particles, moved to HSE06's gap, without excitons, local fields, phonons or spin–orbit coupling", "program": "dft", "known_error": "In our tests on 54 crystals with direct gaps over 1.2 eV, it missed the refractive index measured below the gap by 3% on average, while Abbe numbers were about a quarter too high, and absorption near the edge was often only half the measured."}, "notes": ["The onsets share the error of HSE06's gap. In our tests on nine compounds of Cu with an early transition metal, HSE06 was usually too wide, by 0.3 eV on average, and in two such oxides of Ag it was within 0.25.", "The remaining notes are on the crystal's structure and ground state.", "r²SCAN puts Cu's and Ag's filled d levels too high, so such a compound's gap is typically 0.6 to 1.1 eV too narrow, and can close."], "caution": "Some of these results are doubtful; see the notes after them.", "values": {"refractive_index_at_long_wavelengths": 2.39, "electronic_permittivity": 5.73, "refractive_index_at_589_nm": 2.59, "refractive_index_at_589_nm_by_polarisation": {"at 22° from a": 2.38, "along b": 2.67, "at 43° from c": 2.7}, "birefringence_at_long_wavelengths": 0.217, "birefringence_at_589_nm": 0.313, "abbe_number": null, "onset_of_direct_absorption_at_1_per_μm_eV": 2.55, "onset_above_band_gap_eV": 0.71, "onset_of_direct_absorption_at_10_per_μm_eV": 3.3, "direct_absorption_at_589_nm_per_μm": 0.35, "efficiency_of_an_ideal_solar_cell_0.5_μm_thick_by_direct_absorption_percent": 12.0}, "structure": {"cell": {"a": 8.555, "b": 3.838, "c": 9.626, "beta": 110.81}, "sites": [["Rb", "2e", 0.2373, 0.25, 0.2685], ["Ag", "2e", 0.0699, 0.25, 0.6074], ["Hf", "2e", 0.682, 0.25, 0.1546], ["S", "2e", 0.1311, 0.25, 0.8794], ["S", "2e", 0.531, 0.25, 0.8657], ["S", "2e", 0.7444, 0.25, 0.4287]], "relaxed_in": "r²SCAN", "starting_structure": "a calculated one from the Open Quantum Materials Database"}, "ground_state": {"method": "r²SCAN", "program": "dft", "energy_above_hull_meV_per_atom": 0, "magnetic_order": "none"}, "notes_on_the_results": {"notes": ["Every transition is moved up by 0.58 eV, which makes the least direct gap 1.90 eV, as in HSE06. The band gap in HSE06 is 1.84 eV, and without phonons nothing is absorbed between the two.", "The transition across r²SCAN's least direct gap, at Γ, is forbidden or nearly so: its Kane energy 2|p|²/m is under 0.01 eV. The first transition at that point whose mean Kane energy is 1 eV or more lies 1.38 eV higher.", "Direct absorption that is under 1 per μm, but can still matter in a thick piece, begins at the least direct gap of 1.90 eV.", "Some polarisation reaches 1 per μm at 2.31 eV, and at 2.83 eV all of them do, a spread of 0.53 eV. The first polarisation lies along b and the last at 13° from a, 90° apart.", "Up to 9 eV, the mean ε₂, smoothed by 0.1 eV, has peaks of 7.8 at 4.2 eV, 6.8 at 6.2 eV and 6.3 at 7.3 eV.", "Light of 589 nm lies above the direct gap, so the index there is the real part of a complex one, which we haven't tested and which can change fast with the wavelength. The mean index rises by 0.1823 from 656 to 486 nm, for an Abbe number of 8.7, which doesn't count, since the crystal absorbs at or near those wavelengths.", "Sunlight (AM1.5G) offers 18.5 mA/cm² above the band gap of 1.84 eV, of which a film 500 nm thick on a mirror, with no reflection at its front, absorbs 8.5 by direct transitions. With only the radiative loss of a perfect absorber with that gap, a film's efficiency would be 12.0%."]}, "run_times": {"this_property": ["HSE06 single point with band energies (12 atoms, 70 k-points, bands at 3 k-points): 43 s on 16 vCPUs (Intel Xeon).", "r²SCAN single point with independent-particle optics (12 atoms, 60 k-points, 30-point k-mesh for the optics, 137 bands, k·p interpolation between the k-points): 90 s on 4 vCPUs (Intel Xeon).", "r²SCAN single point with independent-particle optics (12 atoms, 60 k-points, 1 k-point for the optics, 29 empty bands): 40 s on 4 vCPUs (Intel Xeon).", "Together these used 20 vCPU-minutes."]}}